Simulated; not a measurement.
{"formula": "Hf6CrSb2", "space_group": "P-62m", "property": "plasma frequency and Fermi velocity", "method": {"name": "r²SCAN", "program": "The DFT code and BoltzTraP2 26.3.1", "known_error": "In our tests on 28 metals, its plasma frequencies missed the measured ones by 13% in the median and were mostly too high, most of all in the magnets Fe and FeSn, at 1.7 and 2.6 times the measured."}, "notes": ["BoltzTraP2 interpolated the bands from 120 irreducible k-points. The sums over the Fermi surface are at 300 K, without spin–orbit coupling. The plasma frequency is Drude's, unscreened. All electrons are taken to have one mean free path λ, which isn't calculated. Correlations that make electrons heavier are left out.", "These are the figures of the magnetic order that is given, and can change much with that order.", "The remaining notes are on the crystal's structure and ground state.", "r²SCAN puts the magnetic metals Cr, Fe and Co too low in energy beside many of their compounds, so one that has been made can seem unstable, most of all where that element is among its competing phases.", "r²SCAN can give a metal moments that are too large, or that the real one lacks, and can choose the wrong order."], "structure": {"cell": {"a": 7.677, "c": 3.71}, "sites": [["Hf", "3f", 0.3953, 0, 0], ["Hf", "3g", 0.757, 0, 0.5], ["Cr", "1a", 0, 0, 0], ["Sb", "2d", "1/3", "2/3", 0.5]], "relaxed_in": "r²SCAN", "starting_structure": "a calculated one from the Open Quantum Materials Database"}, "values": {"plasma_frequency_eV": 2.75, "rms_fermi_velocity_1e5_m_per_s": 3.42, "resistivity_times_mean_free_path_1e-16_ohm_m2": 23.3, "lowest_plasma_frequency_eV": 1.68, "highest_plasma_frequency_eV": 4.13, "resistivity_times_mean_free_path_along_best_axis_1e-16_ohm_m2": 10.4, "resistivity_times_mean_free_path_along_worst_axis_1e-16_ohm_m2": 60.8, "spin_polarisation_of_current_percent": 37}, "ground_state": {"method": "r²SCAN", "program": "dft", "energy_above_hull_meV_per_atom": 24, "magnetic_order": "ferromagnetic"}, "notes_on_the_results": {"notes": ["The plasma frequency is 1.68 eV in the ab plane and 4.13 along c, with a root mean square of 2.75.", "The resistivity times λ is 60.8 × 10⁻¹⁶ Ω m² in the ab plane and 10.4 along c, with a harmonic mean of 23.3.", "The mean plasma frequency is 2.28 eV for the majority spin and 1.54 eV for the minority spin, which add in squares. In these sums the two spins have 0.32 and 0.20 states per eV and atom, with root-mean-square velocities of 3.63 and 3.07 × 10⁵ m/s. With one relaxation time, the current's spin polarisation is 37%, in favour of the majority spin."]}, "run_times": {"this_property": ["r²SCAN single point with band energies, 3 runs (9 atoms, 768 k-points, spin-polarised): from 31 s (bands at 49 k-points) to 89 s (bands at 320 k-points) on 16 vCPUs (AMD EPYC), summing to 2.7 min.", "BoltzTraP2, band interpolation and Boltzmann transport, 2 runs (9 atoms, 13 bands): 5 s (49 irreducible k-points) and 5 s (120 irreducible k-points) on 4 vCPUs (AMD EPYC).", "Together these used 43 vCPU-minutes."]}}